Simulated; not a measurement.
{"formula": "Rb3Tl3HgF8", "space_group": "R-3m", "property": "effective masses", "method": {"name": "r²SCAN without spin–orbit coupling or phonons, as the bare bands' conductivity masses, averaged over each edge's carriers at 300 K", "program": "The DFT code and BoltzTraP2 26.3.1", "known_error": "We have no test on bands as narrow as its holes', whose masses depend strongly on the functional, and whose real carriers often hop as small polarons, while in our tests the electrons' masses of 12 semiconductors were 8% off HSE06's."}, "notes": ["A carrier's mass is the harmonic mean over directions.", "The distance to the next band is the least at one k-point, among the states within 0.1 eV of the edge.", "Spin–orbit coupling on its heavy atoms can change the masses markedly.", "Coordinates of k are in the reciprocal axes of the conventional cell.", "The remaining notes are on the crystal's structure and ground state.", "Without spin–orbit coupling, the gap in r²SCAN of a halide of Tl or Pb is typically about 10% too narrow."], "structure": {"cell": {"a": 7.855, "c": 19.058}, "sites": [["Rb", "9d", 0.5, 0, 0.5], ["Tl", "9e", 0.5, 0, 0], ["Hg", "3b", 0, 0, 0.5], ["F", "6c", 0, 0, 0.2499], ["F", "18h", 0.1399, 0.8601, 0.571]], "relaxed_in": "r²SCAN", "starting_structure": "a calculated one from the Alexandria database"}, "values": {"electron_mass_mₑ": 0.8, "electron_masses_by_direction_mₑ": {"in the ab plane": 0.94, "along c": 0.62}, "electron_density_of_states_mass_mₑ": 0.79, "effective_density_of_conduction_states_at_300_K_per_cm3": 1.8e+19, "conduction_bottom_at": "zone-boundary point k = (0, 0, 1.5)", "distance_to_the_next_conduction_band_eV": 1.07, "hole_mass_mₑ": 9.1, "hole_masses_by_direction_mₑ": {"in the ab plane": 8.7, "along c": 9.9}, "hole_density_of_states_mass_mₑ": 10, "effective_density_of_valence_states_at_300_K_per_cm3": 8.5e+20, "valence_top_at": "zone-boundary point k = (0.5, 0, 0.5)", "distance_to_the_next_valence_band_eV": 0.0}, "ground_state": {"method": "r²SCAN", "program": "dft", "energy_above_hull_meV_per_atom": 59, "magnetic_order": "none"}, "run_times": {"this_property": ["r²SCAN single point with band energies (15 atoms, 3×3×3 k-mesh, bands at 28 k-points): 15 s on 4 vCPUs (Intel Xeon).", "r²SCAN single point with band energies, 4 runs (15 atoms, 3×3×3 k-mesh): from 5 s (bands at 52 k-points) to 19 s (bands at 320 k-points) on 16 vCPUs, summing to 52 s.", "BoltzTraP2, band interpolation and Boltzmann transport (15 atoms, 4 bands, 171 irreducible k-points): 4 s on 4 vCPUs (Intel Xeon).", "Together these used 15 vCPU-minutes."]}}